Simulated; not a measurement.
{"formula": "MnPt2O6", "space_group": "P-31m", "property": "band gap", "method": {"name": "HSE06, without phonons or spin–orbit coupling", "program": "dft", "known_error": "In our tests on 44 magnetic insulators of 3d metals, HSE06 missed the measured gap, mostly an edge of absorption, by 0.7 eV on average, and was usually too wide."}, "notes": ["Whether the gap is direct is judged in the zone of the magnetic cell, which is twice as large as the crystal's primitive cell and folds its bands.", "HSE06 can hold up moments and open a false gap in a compound that is really a metal, as many with one d electron or a mixed valence are.", "HSE06 with spin–orbit coupling isn't set up here for magnets.", "Spin–orbit coupling, which is left out, may change this gap.", "The remaining notes are on the crystal's structure and ground state.", "r²SCAN can choose the wrong magnetic order, or give one to a crystal that really has none."], "caution": "The crystal's structure or ground state is in some doubt; see the notes after the results.", "values": {"band_gap_eV": 1.15, "gap_type": "indirect", "least_direct_gap_eV": 1.34, "band_gap_with_spin_orbit_eV": null}, "structure": {"cell": {"a": 5.068, "c": 4.08}, "sites": [["Mn", "1a", 0, 0, 0], ["Pt", "2d", "1/3", "2/3", 0.5], ["O", "6k", 0.3317, 0, 0.24]], "relaxed_in": "r²SCAN", "starting_structure": "a calculated one from the Alexandria database"}, "ground_state": {"method": "r²SCAN", "program": "dft", "energy_above_hull_meV_per_atom": 150, "band_gap_eV": 0.34, "band_gap_with_spin_orbit_eV": 0.3, "magnetic_order": "antiferromagnetic"}, "notes_on_the_results": {"notes": ["The remaining notes are on the crystal's structure and ground state.", "A non-collinear magnetic order, of which none was calculated, is likely to be lower."]}, "run_times": {"this_property": ["HSE06 single point with band energies (18 atoms, 45 k-points, bands at 12 k-points, spin-polarised): 63 s on 16 vCPUs (AMD EPYC)."]}}